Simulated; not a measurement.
{"formula": "Tl2InI3", "space_group": "Immm", "property": "Bader charges", "method": {"name": "r²SCAN+rVV10, with Bader's analysis of the density", "program": "our DFT code", "known_error": "In our tests on over 100 crystals, our DFT code's and VASP's mean charges of an element differed by 0.01 e in the median, and by about 0.3 e at most, in perchlorates, where our DFT code's match a calculation with all the electrons."}, "notes": ["A Bader charge is not an oxidation state: in a salt it's usually smaller, and in an alloy it also counts how the atoms share the space.", "Our own script averages the atoms' charges, and gives any maximum of the density on a bond between two like atoms of a non-metal or metalloid to those atoms.", "The values leave out spin–orbit coupling.", "The remaining notes are on the crystal's structure and ground state.", "Without spin–orbit coupling, the gap in r²SCAN+rVV10 of a halide of Tl or Pb is typically about 10% too narrow.", "With spin–orbit coupling a gap in r²SCAN+rVV10 is usually too narrow, so it needn't be nearer the real one than the gap without."], "values": {"mean_charges_e": {"Tl": 0.58, "In": 0.63, "I": -0.6}, "mean_basin_volumes_Å3": {"Tl": 33.6, "In": 32.4, "I": 50.0}}, "structure": {"cell": {"a": 4.903, "b": 6.931, "c": 14.696}, "sites": [["Tl", "4i", 0, 0, 0.3326], ["In", "2a", 0, 0, 0], ["I", "2d", 0.5, 0, 0.5], ["I", "4j", 0.5, 0, 0.1649]], "relaxed_in": "r²SCAN+rVV10", "starting_structure": "a calculated one from the Alexandria database"}, "ground_state": {"method": "r²SCAN+rVV10", "program": "our DFT code", "energy_above_hull_meV_per_atom": 35, "magnetic_order": "none"}, "run_times": {"this_property": ["Our DFT code, r²SCAN+rVV10 single point with Bader charges (6 atoms, 144 k-points): 27 s on 4 vCPUs (Intel Xeon)."]}}